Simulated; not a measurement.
{"formula": "SiC", "space_group": "P3m1", "property": "second-order optical susceptibility", "method": {"name": "r²SCAN perturbation theory to third order, for the electrons at low frequency with the ions held", "program": "The DFT code, with our own scripts for the figures over directions", "known_error": "In our tests on 17 crystals with gaps over 1.5 eV in r²SCAN, a main entry was typically 15% from the one measured with infrared light and at worst 3 times it, in NaNO₂, and small entries were far rougher."}, "notes": ["The response has local fields but no excitons, and keeps r²SCAN's own gap, which is about 2.3 eV on its k-mesh, though a mesh can miss the band edges.", "d is half of χ⁽²⁾, in Voigt's notation with x along a and z along c. Symmetry, and Kleinman's at low frequency, gives the entries that aren't listed, and all change sign in the inverted crystal.", "A powder's d is Kurtz and Perry's root mean square over orientations, which ignores phase matching. The largest d is a size, without its sign.", "Miller's ratio is the powder's d over the cube of the mean linear susceptibility.", "The remaining notes are on the crystal's structure and ground state.", "The gap in r²SCAN is typically 20 to 30% too narrow, by our tests."], "values": {"powder_d_pm_per_V": 6.13, "largest_d_with_pump_and_harmonic_polarised_alike_pm_per_V": 10.8, "light_polarised_for_that_d": "along c", "d_pm_per_V": {"d33": 10.8, "d31": -5.68, "d22": 1.13}, "refractive_indices_for_light_polarised": {"across c": 2.559, "along c": 2.591}, "miller_ratio_pm_per_V": 0.035}, "measured": ["Measured on SiC (4-layer polytype, P63mc): refractive index 2.561 (in the basal plane, 300 K, Cauchy fit).", "Measured on SiC (6H, P63mc): refractive index 2.68 (at 620 nm, along c, 293 K).", "Measured on SiC (hexagonal moissanite, P63mc): refractive index 2.648 (single crystal, at 589 nm, in the basal plane).", "Measured on SiC (phase not stated): refractive index 2.68 (at 496 nm, in the basal plane)."], "structure": {"cell": {"a": 3.079, "c": 52.865}, "sites": [["Si", "1a", 0, 0, 0], ["Si", "1a", 0, 0, 0.0953], ["Si", "1a", 0, 0, 0.238], ["Si", "1a", 0, 0, 0.4285], ["Si", "1a", 0, 0, 0.5238], ["Si", "1a", 0, 0, 0.7142], ["Si", "1a", 0, 0, 0.8095], ["Si", "1b", "1/3", "2/3", 0.0477], ["Si", "1b", "1/3", "2/3", 0.1905], ["Si", "1b", "1/3", "2/3", 0.3333], ["Si", "1b", "1/3", "2/3", 0.4761], ["Si", "1b", "1/3", "2/3", 0.619], ["Si", "1b", "1/3", "2/3", 0.7619], ["Si", "1b", "1/3", "2/3", 0.9048], ["Si", "1c", "2/3", "1/3", 0.1429], ["Si", "1c", "2/3", "1/3", 0.2856], ["Si", "1c", "2/3", "1/3", 0.3809], ["Si", "1c", "2/3", "1/3", 0.5714], ["Si", "1c", "2/3", "1/3", 0.6667], ["Si", "1c", "2/3", "1/3", 0.8571], ["Si", "1c", "2/3", "1/3", 0.9524], ["C", "1a", 0, 0, 0.0357], ["C", "1a", 0, 0, 0.131], ["C", "1a", 0, 0, 0.2738], ["C", "1a", 0, 0, 0.4642], ["C", "1a", 0, 0, 0.5595], ["C", "1a", 0, 0, 0.7499], ["C", "1a", 0, 0, 0.8453], ["C", "1b", "1/3", "2/3", 0.0835], ["C", "1b", "1/3", "2/3", 0.2262], ["C", "1b", "1/3", "2/3", 0.3691], ["C", "1b", "1/3", "2/3", 0.512], ["C", "1b", "1/3", "2/3", 0.6548], ["C", "1b", "1/3", "2/3", 0.7977], ["C", "1b", "1/3", "2/3", 0.9406], ["C", "1c", "2/3", "1/3", 0.1786], ["C", "1c", "2/3", "1/3", 0.3213], ["C", "1c", "2/3", "1/3", 0.4166], ["C", "1c", "2/3", "1/3", 0.6071], ["C", "1c", "2/3", "1/3", 0.7024], ["C", "1c", "2/3", "1/3", 0.8928], ["C", "1c", "2/3", "1/3", 0.9881]], "relaxed_in": "r²SCAN", "starting_structure": "a calculated one from the Materials Project"}, "ground_state": {"method": "r²SCAN", "program": "dft", "energy_above_hull_meV_per_atom": 0, "magnetic_order": "none"}, "run_times": {"this_property": ["r²SCAN DFPT Raman tensors and χ⁽²⁾ with their ground state (42 atoms, 25 k-points, 144-point k-mesh for the density and further k-points of its own for the field's response): 5.4 min on 16 vCPUs (AMD EPYC)."]}}